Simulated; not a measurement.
{"formula": "Na2Mn(CO3)2", "space_group": "R-3", "property": "refractive index and optical absorption", "method": {"name": "r²SCAN+U by independent particles, moved to HSE06's gap, without excitons, local fields, phonons or spin–orbit coupling", "program": "dft", "known_error": "We have no test on magnets, and in our tests on 54 other crystals with direct gaps over 1.2 eV, it missed the refractive index measured below the gap by 3% on average."}, "notes": ["In a magnet one shift for all transitions is crude, and those within an ion's own shell, which colour many such crystals, are missing.", "The onsets share the error of HSE06's gap. We have no test on such salts of divalent manganese, and in our tests on ten ionic halides without moments, to which it gave 4 to 6 eV, HSE06 was 1.1 to 2.6 eV narrower than the measured band gap.", "The remaining notes are on the crystal's structure and ground state.", "In our tests on oxides of divalent Mn or Ni, the gap in r²SCAN with a U was mostly too narrow, by up to 1.8 eV.", "r²SCAN+U can choose the wrong magnetic order, or give one to a crystal that really has none."], "caution": "Some of these results are doubtful; see the notes after them.", "structure": {"cell": {"a": 4.985, "c": 16.76}, "sites": [["Na", "6c", 0, 0, 0.1939], ["Mn", "3a", 0, 0, 0], ["C", "6c", 0, 0, 0.4128], ["O", "18f", 0.0503, 0.4434, 0.2527]], "relaxed_in": "r²SCAN+U (U = 1.7 eV on Mn)", "starting_structure": "a calculated one, made by putting other elements into a structure from the Materials Project or the Crystallography Open Database and relaxing it with the learned potential PET-OMat"}, "values": {"refractive_index_at_long_wavelengths": 1.63, "electronic_permittivity": 2.65, "refractive_index_at_589_nm": 1.65, "refractive_index_at_589_nm_by_polarisation": {"across c": 1.7, "along c": 1.52}, "birefringence_at_long_wavelengths": 0.174, "birefringence_at_589_nm": 0.185, "abbe_number": 50, "onset_of_direct_absorption_at_1_per_μm_eV": 5.47, "onset_above_band_gap_eV": 0.34, "onset_of_direct_absorption_at_10_per_μm_eV": 5.8, "direct_absorption_at_589_nm_per_μm": 0, "efficiency_of_an_ideal_solar_cell_0.5_μm_thick_by_direct_absorption_percent": 0.0}, "ground_state": {"method": "r²SCAN+U", "program": "dft", "energy_above_hull_meV_per_atom": 0, "magnetic_order": "antiferromagnetic"}, "notes_on_the_results": {"notes": ["Every transition is moved up by 1.04 eV, which makes the least direct gap 5.13 eV, as in HSE06. That is also its band gap.", "The transition across r²SCAN+U's least direct gap is forbidden or nearly so: its Kane energy 2|p|²/m is under 0.01 eV. The first transition at that point whose mean Kane energy is 1 eV or more lies 2.22 eV higher.", "Direct absorption that is under 1 per μm, but can still matter in a thick piece, begins at the least direct gap of 5.13 eV.", "Some polarisation reaches 1 per μm at 5.40 eV, and at 5.69 eV all of them do, a spread of 0.29 eV. By axis, it is first reached at 5.43 eV across c and 5.68 eV along c.", "Up to 12 eV, the mean ε₂, smoothed by 0.1 eV, has peaks of 0.73 at 6.1 eV, 0.89 at 6.9 eV and 3.5 at 8.9 eV.", "The order of its spins splits polarisations that the given structure makes alike, so the spread of the onsets is unsure, and the birefringence may owe something to that order."]}, "run_times": {"this_property": ["HSE06 single point with band energies (22 atoms, 24 k-points, bands at 5 k-points, spin-polarised): 49 s on 16 vCPUs (Intel Xeon).", "r²SCAN+U single point with independent-particle optics (22 atoms, 160 k-points, 144 bands, k·p interpolation between the k-points, spin-polarised): 2.1 min on 16 vCPUs (Intel Xeon).", "r²SCAN+U single point with independent-particle optics (22 atoms, 160 k-points, 1 k-point for the optics, 45 empty bands, spin-polarised): 75 s on 16 vCPUs (Intel Xeon).", "Together these used 66 vCPU-minutes."]}}